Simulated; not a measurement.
{"formula": "Ni2HfSn", "space_group": "Fm-3m", "property": "shifts of the vibrations at Γ with pressure", "method": {"name": "harmonic modes at Γ, from force constants by perturbation theory in r²SCAN, in cells with 2% less and more volume, with the shape and atoms relaxed", "program": "The DFT code, with our own scripts for the modes and their slopes", "known_error": "In our only test on a metal, Sb, the slope was nearly twice the measured one, while in 14 insulators without moments, half of 62 measured slopes, all under 10 cm⁻¹ per GPa, were met within 0.4."}, "notes": ["A Grüneisen parameter is −d ln ν/d ln V, and a slope is that times the frequency over the bulk modulus, both at zero pressure and 0 K.", "In our tests, two codes' Grüneisen parameters differed by up to 0.15 for lines above 170 cm⁻¹, and mostly by up to 0.4 for those from 90 to 150, and none under 90 was compared. For a line near 90 cm⁻¹ that pressure softens fast, they were −5.9 and −4.4.", "In our tests on 20 non-magnetic metals in r²SCAN, 1.5 times the k-points along each axis changed the highest line's Grüneisen parameter by 3% or less in 18, and by 10 and 14% in the other two.", "The k-points can move a metal's low modes far: in our tests a denser mesh raised one by half in one metal, and made a large imaginary one real in another.", "The values leave out spin–orbit coupling.", "The remaining notes are on the crystal's structure and ground state.", "A real form can lie above another if it is made at high pressure or temperature. DFT can also misrank two forms, as r²SCAN puts rutile above anatase, and hcp Co above bcc."], "caution": "Some of these results are doubtful; see the notes after them.", "values": {"highest_mode_slope_cm-1_per_GPa": 2.4, "highest_mode_gruneisen_parameter": 2.32, "least_gruneisen_parameter_of_modes_from_50_cm-1": 2.1, "modes": [{"frequency_cm-1": 113, "symmetry": "T2g", "allowed_in": "Raman", "gruneisen_parameter": 3.9, "slope_cm-1_per_GPa": 2.6, "kinetic_energy_and_motion": "Ni 100%"}, {"frequency_cm-1": 161, "symmetry": "T1u", "allowed_in": "infrared", "gruneisen_parameter": 2.1, "slope_cm-1_per_GPa": 2.0, "kinetic_energy_and_motion": "Hf 56%, Ni 29%"}, {"frequency_cm-1": 176, "symmetry": "T1u", "allowed_in": "infrared", "gruneisen_parameter": 2.32, "slope_cm-1_per_GPa": 2.4, "kinetic_energy_and_motion": "Sn 57%, Ni 42%"}], "bulk_modulus_GPa": 169}, "structure": {"cell": {"a": 6.227}, "sites": [["Ni", "8c", 0.25, 0.25, 0.25], ["Hf", "4a", 0, 0, 0], ["Sn", "4b", 0.5, 0.5, 0.5]], "relaxed_in": "r²SCAN", "starting_structure": "a measured one from the Crystallography Open Database"}, "ground_state": {"method": "r²SCAN", "program": "dft", "energy_above_hull_meV_per_atom": 71, "magnetic_order": "none"}, "notes_on_the_results": {"notes": ["If it's really a metal, free electrons largely hide the infrared lines.", "A separate calculation of its harmonic spectrum, by frozen waves, found no imaginary mode at its own wavevectors.", "The remaining notes are on the crystal's structure and ground state.", "Another structure of this formula, one from OQMD in space group P6_3/mmc, lies 25 meV per atom below the crystal."]}, "run_times": {"this_property": ["r²SCAN relaxation in a fixed cell, 3 runs (4 atoms, 15×15×15 k-mesh, 1 step): 8 to 11 s each on 4 vCPUs, summing to 29 s.", "r²SCAN DFPT Γ-point phonons with their ground state, 3 runs (4 atoms, 15×15×15 k-mesh): 2.9 to 3.4 min each on 16 vCPUs (AMD EPYC), summing to 9.4 min.", "Together these used 2.5 vCPU-hours."]}}